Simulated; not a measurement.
{"series": "recombinative desorption, as the site changes (reaction: H* + H* → H₂(g); crystal: Si₀.₅Ge₀.₅; face: (001)-2×1; cover of the other sites: H; site's atoms: Si and Ge; strain: that of growth on Si)", "what_changes": "the site", "about": "These values are gathered from the members' own records, and the series may have further members that aren't given here. A pair of members is compared in the methods that have both. The methods disagree on it if two put it in opposite orders, each by more than any stated margin, and it's otherwise too close to tell if one is within that margin. Signs are counted likewise. A percentage is null where the mean size is within the margin. Agreement between methods doesn't show that they're right.", "quantities": [{"quantity": "the barrier from the lowest earlier minimum on the surface to the saddle, in eV", "methods_and_checks": ["Plane-wave PAW DFT on slabs in the DFT code, with no zero-point terms. A learned potential proposed the structures, r²SCAN+rVV10 converged them, and any other method is a single point on those. This sort of step missed our check against measurements. Against 6 measured barriers to the desorption of H₂ from Si, Ge and diamond, and of HCl and HBr from Ge, with zero-point terms added and the lowest of our mechanisms for each, r²SCAN+rVV10 was off by 0.33 eV on average (15% of their mean size), and too high in 4. On the same structures the error was 0.34 eV (15%) in HSE06-D3(BJ), 0.43 eV (19%) in rev-vdW-DF2, 0.49 eV (21%) in RPBE. Of 8 differences over 0.3 eV between those cases, r²SCAN+rVV10 had the right sign in 8, and was off by 0.63 eV (39%) on average. Most of the references rest on desorption peaks with an assumed prefactor, and are uncertain by about 15%. The largest misses, on diamond, are each for one mechanism. RPBE has no dispersion term, so can put a state that dispersion binds, as it does a large adsorbed molecule, far too high. The methods' agreement is therefore also counted without it. A value “on a cluster” is a hybrid's on the slab, corrected to the named method on a cluster that is cut from it, and so isn't independent of that hybrid's."], "members": [{"member": "at neighbouring atoms of two dimers in one row (Si–H and Ge–H)", "r²SCAN+rVV10": 2.03, "HSE06-D3(BJ)": 2.01, "rev-vdW-DF2": 1.67, "RPBE": 1.71, "ωB97M-V on a cluster": 2.35}, {"member": "at the two atoms of one dimer (Si–H and Ge–H)", "note": "Its own record lists a doubt.", "r²SCAN+rVV10": 2.24, "HSE06-D3(BJ)": 2.23, "rev-vdW-DF2": 1.98, "RPBE": 2.01, "ωB97M-V on a cluster": 2.44}], "agreement": {"margin": 0.03, "all methods but RPBE and ωB97M-V on a cluster": {"on_each_member's_sign": {"agree": 2, "disagree": 0}, "on_each_pair's_order": {"agree": 1, "disagree": 0}}, "all methods": {"on_each_member's_sign": {"agree": 2, "disagree": 0}, "on_each_pair's_order": {"agree": 1, "disagree": 0}}, "HSE06-D3(BJ) against r²SCAN+rVV10": {"on_each_member's_sign": {"agree": 2, "disagree": 0}, "on_each_pair's_order": {"agree": 1, "disagree": 0}, "mean_difference": -0.015, "mean_absolute_difference_as_percent_of_the_mean_size": 0.7, "mean_absolute_difference_in_changes_between_members_as_percent_of_their_mean_size": 4.8}, "rev-vdW-DF2 against r²SCAN+rVV10": {"on_each_member's_sign": {"agree": 2, "disagree": 0}, "on_each_pair's_order": {"agree": 1, "disagree": 0}, "mean_difference": -0.31, "mean_absolute_difference_as_percent_of_the_mean_size": 14.5, "mean_absolute_difference_in_changes_between_members_as_percent_of_their_mean_size": 47.6}, "RPBE against r²SCAN+rVV10": {"on_each_member's_sign": {"agree": 2, "disagree": 0}, "on_each_pair's_order": {"agree": 1, "disagree": 0}, "mean_difference": -0.275, "mean_absolute_difference_as_percent_of_the_mean_size": 12.9, "mean_absolute_difference_in_changes_between_members_as_percent_of_their_mean_size": 42.9}, "ωB97M-V on a cluster against r²SCAN+rVV10": {"on_each_member's_sign": {"agree": 2, "disagree": 0}, "on_each_pair's_order": {"agree": 1, "disagree": 0}, "mean_difference": 0.26, "mean_absolute_difference_as_percent_of_the_mean_size": 12.2, "mean_absolute_difference_in_changes_between_members_as_percent_of_their_mean_size": 57.1}}}, {"quantity": "the largest rise on the whole way from the reactants to the products, any desorption included, in eV", "methods_and_checks": ["Plane-wave PAW DFT on slabs in the DFT code, with no zero-point terms. A learned potential proposed the structures, r²SCAN+rVV10 converged them, and any other method is a single point on those. This sort of step missed our check against measurements. Against 6 measured barriers to the desorption of H₂ from Si, Ge and diamond, and of HCl and HBr from Ge, with zero-point terms added and the lowest of our mechanisms for each, r²SCAN+rVV10 was off by 0.33 eV on average (15% of their mean size), and too high in 4. On the same structures the error was 0.34 eV (15%) in HSE06-D3(BJ), 0.43 eV (19%) in rev-vdW-DF2, 0.49 eV (21%) in RPBE. Of 8 differences over 0.3 eV between those cases, r²SCAN+rVV10 had the right sign in 8, and was off by 0.63 eV (39%) on average. Most of the references rest on desorption peaks with an assumed prefactor, and are uncertain by about 15%. The largest misses, on diamond, are each for one mechanism. RPBE has no dispersion term, so can put a state that dispersion binds, as it does a large adsorbed molecule, far too high. The methods' agreement is therefore also counted without it. A value “on a cluster” is a hybrid's on the slab, corrected to the named method on a cluster that is cut from it, and so isn't independent of that hybrid's."], "members": [{"member": "at neighbouring atoms of two dimers in one row (Si–H and Ge–H)", "r²SCAN+rVV10": 2.07, "HSE06-D3(BJ)": 2.11, "rev-vdW-DF2": 1.93, "RPBE": 1.83}, {"member": "at the two atoms of one dimer (Si–H and Ge–H)", "note": "Its own record lists a doubt.", "r²SCAN+rVV10": 2.24, "HSE06-D3(BJ)": 2.23, "rev-vdW-DF2": 1.98, "RPBE": 2.01, "ωB97M-V on a cluster": 2.44}], "agreement": {"margin": 0.03, "all methods but RPBE and ωB97M-V on a cluster": {"on_each_member's_sign": {"agree": 2, "disagree": 0}, "on_each_pair's_order": {"agree": 1, "disagree": 0}}, "all methods": {"on_each_member's_sign": {"agree": 2, "disagree": 0}, "on_each_pair's_order": {"agree": 1, "disagree": 0}}, "HSE06-D3(BJ) against r²SCAN+rVV10": {"on_each_member's_sign": {"agree": 2, "disagree": 0}, "on_each_pair's_order": {"agree": 1, "disagree": 0}, "mean_difference": 0.015, "mean_absolute_difference_as_percent_of_the_mean_size": 1.2, "mean_absolute_difference_in_changes_between_members_as_percent_of_their_mean_size": 29.4}, "rev-vdW-DF2 against r²SCAN+rVV10": {"on_each_member's_sign": {"agree": 2, "disagree": 0}, "on_each_pair's_order": {"agree": 1, "disagree": 0}, "mean_difference": -0.2, "mean_absolute_difference_as_percent_of_the_mean_size": 9.3, "mean_absolute_difference_in_changes_between_members_as_percent_of_their_mean_size": 70.6}, "RPBE against r²SCAN+rVV10": {"on_each_member's_sign": {"agree": 2, "disagree": 0}, "on_each_pair's_order": {"agree": 1, "disagree": 0}, "mean_difference": -0.235, "mean_absolute_difference_as_percent_of_the_mean_size": 10.9, "mean_absolute_difference_in_changes_between_members_as_percent_of_their_mean_size": 5.9}}}, {"quantity": "the reaction energy, in eV", "methods_and_checks": ["Plane-wave PAW DFT on slabs in the DFT code, with no zero-point terms. A learned potential proposed the structures, r²SCAN+rVV10 converged them, and any other method is a single point on those. This sort of step missed our check against measurements. Against 6 measured barriers to the desorption of H₂ from Si, Ge and diamond, and of HCl and HBr from Ge, with zero-point terms added and the lowest of our mechanisms for each, r²SCAN+rVV10 was off by 0.33 eV on average (15% of their mean size), and too high in 4. On the same structures the error was 0.34 eV (15%) in HSE06-D3(BJ), 0.43 eV (19%) in rev-vdW-DF2, 0.49 eV (21%) in RPBE. Of 8 differences over 0.3 eV between those cases, r²SCAN+rVV10 had the right sign in 8, and was off by 0.63 eV (39%) on average. Most of the references rest on desorption peaks with an assumed prefactor, and are uncertain by about 15%. The largest misses, on diamond, are each for one mechanism. RPBE has no dispersion term, so can put a state that dispersion binds, as it does a large adsorbed molecule, far too high. The methods' agreement is therefore also counted without it. A value “on a cluster” is a hybrid's on the slab, corrected to the named method on a cluster that is cut from it, and so isn't independent of that hybrid's."], "members": [{"member": "at neighbouring atoms of two dimers in one row (Si–H and Ge–H)", "r²SCAN+rVV10": 2.07, "HSE06-D3(BJ)": 2.11, "rev-vdW-DF2": 1.93, "RPBE": 1.78}, {"member": "at the two atoms of one dimer (Si–H and Ge–H)", "note": "Its own record lists a doubt.", "r²SCAN+rVV10": 1.77, "HSE06-D3(BJ)": 1.76, "rev-vdW-DF2": 1.38, "RPBE": 1.25, "ωB97M-V on a cluster": 1.86}], "agreement": {"margin": 0.03, "all methods but RPBE and ωB97M-V on a cluster": {"on_each_member's_sign": {"agree": 2, "disagree": 0}, "on_each_pair's_order": {"agree": 1, "disagree": 0}}, "all methods": {"on_each_member's_sign": {"agree": 2, "disagree": 0}, "on_each_pair's_order": {"agree": 1, "disagree": 0}}, "HSE06-D3(BJ) against r²SCAN+rVV10": {"on_each_member's_sign": {"agree": 2, "disagree": 0}, "on_each_pair's_order": {"agree": 1, "disagree": 0}, "mean_difference": 0.015, "mean_absolute_difference_as_percent_of_the_mean_size": 1.3, "mean_absolute_difference_in_changes_between_members_as_percent_of_their_mean_size": 16.7}, "rev-vdW-DF2 against r²SCAN+rVV10": {"on_each_member's_sign": {"agree": 2, "disagree": 0}, "on_each_pair's_order": {"agree": 1, "disagree": 0}, "mean_difference": -0.265, "mean_absolute_difference_as_percent_of_the_mean_size": 13.8, "mean_absolute_difference_in_changes_between_members_as_percent_of_their_mean_size": 83.3}, "RPBE against r²SCAN+rVV10": {"on_each_member's_sign": {"agree": 2, "disagree": 0}, "on_each_pair's_order": {"agree": 1, "disagree": 0}, "mean_difference": -0.405, "mean_absolute_difference_as_percent_of_the_mean_size": 21.1, "mean_absolute_difference_in_changes_between_members_as_percent_of_their_mean_size": 76.7}}}]}